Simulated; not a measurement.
{"formula": "Ba3Te2O9", "space_group": "P6_3/mmc", "property": "point defect", "of": {"defect": "Tb on Ba's site", "site": ["Ba", "2c", "1/3", "2/3", 0.25]}, "method": {"name": "HSE06 supercell at one k-point, with the atoms held where r²SCAN left them after a search in PBEsol, and corrected for its size, with the 4f electrons of Tb held in the core, as many as Tb³⁺ has", "program": "VASP 6.6.1, with our DFT code for the band gap and the permittivities, and pydefect 0.10.1 for the correction", "known_error": "This sort of defect wasn't checked systematically, but donors' levels deeper than 0.1 eV were 0.3 eV from measured ones on average, and anion vacancies' 0.5 eV; any level at which the 4f shell of Tb gains or loses an electron is missing, and so is any charge that needs one."}, "notes": ["VASP then ran HSE06 on three of the defect's structures and on the perfect cell, with the atoms held. Those are the states that were stable in r²SCAN or might become so, and the hybrid hasn't tested any other charge. The valence-band top is the perfect cell's highest level, moved by r²SCAN's step from its k-point to the true top, and the gap of 4.5 eV is HSE06's by our DFT code. These values leave out spin–orbit coupling, which hardly changes the ground state's gap.", "The 4f electrons of Tb are held in the core, so any band edge, level or trapping that they would bring is left out.", "The remaining notes are on the crystal's structure and ground state.", "The gap in r²SCAN is typically 20 to 30% too narrow, by our tests."], "caution": "Some of these results are doubtful; see the notes after them.", "structure": {"cell": {"a": 5.88, "c": 14.359}, "sites": [["Ba", "2c", "1/3", "2/3", 0.25], ["Ba", "4f", "1/3", "2/3", 0.5608], ["Te", "4e", 0, 0, 0.1495], ["O", "6h", 0.8572, 0.7144, 0.25], ["O", "12k", 0.1634, 0.3268, 0.0911]], "relaxed_in": "r²SCAN", "starting_structure": "a measured one from the Crystallography Open Database"}, "values": {"host_band_gap_eV": 4.49, "stable_charges": [1, -1], "transition_levels": [{"charges": "+1/-1", "above_valence_band_eV": 3.46, "below_conduction_band_eV": 1.03}]}, "ground_state": {"method": "r²SCAN", "program": "our DFT code", "energy_above_hull_meV_per_atom": 0, "magnetic_order": "none"}, "notes_on_the_results": {"notes": ["Charges from +1 to −1 were calculated, in a supercell of 84 atoms whose images lie 10.2 Å apart. There, at one mean-value k-point, away from Γ, VASP relaxed ten defect structures with PBEsol, and then, with r²SCAN, the best at each charge that the defect held. A relaxation stops, often at its first step in the second functional, once it is predicted to gain under 4 meV more in the first or 8 meV in the second, and that gain is counted. One that runs out of steps may have up to 50 meV left. The size correction (after Kumagai and Oba) uses a static permittivity of 15.2 to 17.3 by axis. Of two sites it is on the one that is lowest at a charge of +1, by 0.03 eV in PBEsol. Its other charges were started only there, and on another site its levels may differ.", "As the Fermi level rises through the gap, the defect's charge goes from +1 to −1. (+1/−1) lies 3.46 eV above the valence-band top and 1.03 eV below the conduction-band bottom. It takes more than one electron at once (negative U), and there the charge 0 lies 0.39 eV higher.", "Counting from the valence-band top, the study from r²SCAN's energies, in the same gap, has (+1/0) at 3.31 eV; (0/−1) unsettled at 3.86 eV. That study's energy at a charge of 0 isn't plain r²SCAN's, whose self-interaction tends to spread a carrier. The trapped electron's energy is taken from its orbital, as calculated in the same structure without that carrier. Not all of that study's levels are settled.", "At a charge of +1, it has 12 O at 2.62 to 2.81 Å, where Ba had 12 O at 2.86 to 2.95 Å. At a charge of −1, it has 6 O at 2.13 to 2.53 Å, where Ba had 12 O at 2.86 to 2.95 Å (of which 6 O are now 3.18 to 3.58 Å away), and lies 0.6 Å off the site.", "At a charge of −1, HSE06 leaves a force of 0.7 eV/Å, net of any in the perfect cell, on an atom, so that state might gain up to some tenths of an eV by relaxing. With self-interaction taken out, the study in r²SCAN traps an electron 1.19 eV from the conduction-band bottom, at a charge of 0. Methods can differ by half an eV or more on such a carrier, even on one structure.", "This Tb has its usual valence at a charge of +1, so at −1 the last electrons may be trapped on the host's atoms beside it. Places off the site weren't searched at a charge of +1, and so small an ion may lie lower at one. Only the nearest neighbours are listed, so longer bonds may be left out.", "HSE06 often makes so wide a gap too narrow, by a few tenths of an eV or, in the widest, by over 2 eV, so levels may lie further from one edge or both than is given, and one just inside the true gap may be missed."]}, "run_times": {"this_property": ["Our DFT code, HSE06 single point with band energies (28 atoms, 32 k-points, bands at 1 k-point): 1.8 min on 16 vCPUs (AMD EPYC).", "Our DFT code, r²SCAN single point with band energies (28 atoms, 50 k-points, bands at 4 k-points): 19 s on 4 vCPUs (AMD EPYC).", "Our DFT code, r²SCAN DFPT Γ-point phonons, permittivity and Born charges with their ground state (28 atoms, 32 k-points, further k-points of its own for the field's response): 91 s on 16 vCPUs (AMD EPYC).", "pydefect, finite-size charge corrections, 17 runs: 2 to 3 s each on 4 vCPUs (AMD EPYC), summing to 41 s.", "Its runs, timed or not, include those on the perfect crystal, and the semilocal search for the defect's structures."]}}